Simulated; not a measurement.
{"subject": "A step of wet etching: the Si–H bond of SiH(SiH₃)₂–H, attacked in water by HOCl, as an oxidant, with 3 further water molecules", "context": "The cluster is a free molecule that stands for one site of silicon, with no lattice to hold it. The etchant is met in hypochlorite baths. Clusters and etchants are crossed systematically, so this needn't be a workable etch, and one step's rate isn't a film's etch rate.", "cluster_smiles": "[SiH3][SiH:1]([SiH3])[H:2]", "etchant_smiles": "[OH:3][Cl:4]", "numbered_atoms": "1 is the centre, 2 leaves it, and 3 or an atom like it attacks, and parts from 4. Protons on N, O, S and halogens are free to move, so the names are of the starting forms.", "total_charge": 0, "method": {"search": "A learned potential (OrbMol-v2), with a correction for the solvent that we fitted to DFT, searched at random for the complexes, intermediates and saddles, with protons passing directly or by way of the other molecules. It kept only paths on which the named etchant breaks the named bond, though a water may bind the centre too, and which leave the cluster's other bonds whole. So an attack by another of the molecules, on another bond or on a capping group may be faster. Most of that search ran on a quicker network that we taught to copy the potential, which then refined the lowest. A further search sought only a 1,2-shift, in which the oxidant's O binds one end of the bond, and the other end moves on to it as the oxidant splits. All structures are closed shells, so no path by way of radicals, or of the solid's own electrons and holes, was searched.", "structures_and_vibrations": "B3LYP-D4 in PySCF, in a C-PCM continuum of water with SMD's radii (but at least 2 Å for metals), then converged the lowest candidates, followed each saddle downhill to both its ends by relaxations in short steps, and gave the vibrations, by differences of its forces. Its basis is def2-SVP on H to F, and def2-TZVP on heavier atoms without the main groups' f functions, with diffuse functions on N, chalcogens and halogens. Every structure, vibration and energy here is from DFT or beyond. ", "energies": "Final energies are single points by PySCF, in the def2-TZVPD basis with density fitting, in SMD's continuum of water at 25 °C, with SMD18's radii for Br and I and at least 2 Å for each metal. Elements past Kr have def2's scalar-relativistic core potentials, and there is no other relativity, no spin–orbit coupling and no counterpoise correction. The second continuum is C-PCM, with 1.2 times the van der Waals radii (1.32 Å for H, and at least 2.4 Å for metals) and no surface tensions. The values in a vacuum are on the same structures. There most ions with two or more negative charges don't bind their last electrons, which only the basis holds in. CCSD(T) is a composite estimate of its basis limit in a vacuum, with ωB97M-V's solvation energy added: Hartree–Fock in quadruple zeta, MP2's correlation extrapolated from triple and quadruple zeta (both by PySCF), and Psi4's DLPNO-CCSD(T) less its local MP2 in triple zeta, with its normal cut-offs, but for a tight one on pairs and looser ones on triples. The bases are jun-cc-pV(n+d)Z for H, B to F and Al to Cl, cc-pwCVnZ for the d block, and aug-cc-pwCVnZ less its highest diffuse shell for the heavier p block, with core potentials from Cu on. The d block's outer cores and the heavier p block's d shells are correlated, and other cores are frozen. On 14 small reactions of ours, the local approximation was 0.014 eV (0.6% of their mean size) from canonical CCSD(T) on average, and at most 0.04 eV (3%), and bound every complex a little too weakly.", "charges_and_bond_orders": "Charges, Wiberg's bond orders (both in intrinsic atomic orbitals) and frontier levels are ωB97M-V's in SMD. Atoms are numbered by their lines in that point's own structure, and angles are in degrees.", "free_energies": "A free energy adds to each method's energy the zero-point and thermal terms of a rigid rotor and harmonic oscillator, with Grimme's free-rotor entropy for soft modes, at 1 mol/L. Each state is the lowest arrangement that was found for it, with no symmetry number or entropy of conformers, so values are for one bond. Changes of conformer and of hydrogen bonds, the moves of protons away from an intermediate's centre or within the reactants' and products' complexes, and a metal's uptake of water are all taken to be fast.", "barriers_and_rates": "The barrier is the largest rise in free energy along the path, from the separate reactants, their complex, or any intermediate that is reached before that rise's top. B3LYP-D4, with estimated thermal terms, judges which minima off the path are so reached. But where such a minimum seemed deep enough to raise the barrier, and its way in lay within about 30 kJ/mol of that top, ωB97M-V at 25 °C settles it for all methods. Every method's barrier is along the path that is lowest by ωB97M-V, which needn't be its own lowest. Rates are Eyring's, with no tunnelling or recrossing. The continuum is that of pure water at 25 °C at every temperature, which is a rough stand-in for a hot or concentrated bath, and its own entropy is counted in the energy. Bringing molecules together costs a gas's entropy here, so a barrier from the separate reactants probably grows too fast with temperature, by roughly 15 kJ/mol in 100 K, and these rates give no reliable activation energy."}, "known_errors": "These calculations missed their check against measurements, in every method. On 31 measured rates of molecules in water, ωB97M-V's barriers are 13 kJ/mol (17%) off on average, which is over a hundredfold in rate. It orders 49 of 53 clearly different pairs of molecules' rates rightly, but its differences are about as far off as the measured ones are large. Against 19 etch rates of Si, Ge and their compounds, each taken as one site's barrier, it's 27 kJ/mol (30%) off, and orders only 16 of 21 clear pairs rightly, so it doesn't predict selectivities. Its 22 activation energies are 30 kJ/mol (51%) too low on average. No molecule tested an oxidation, fluoride's attack on Si, or any bond of Si or Ge but Si–O, and nothing tested HfO₂, ZrO₂, a low-k film or any III–V compound but AlN. For Si–Si and Si–H bonds, ωB97M-V's barriers are 4 kJ/mol (5%) off on average against five etch rates of silicon, in baths with no oxidant. The products' complex is the lowest oxidised form that was found, which may lie further steps beyond the last saddle. The search sought only the transfer of the oxidant's O, and not of its Cl, which may be much faster. In our own tests, three new searches in place of the one, with an earlier and less thorough way of following them up, moved 102 barriers by 4 kJ/mol (6%) on average, 13 of them by over 10, and by at most 26. Converging and vibrating the structures again in a triple-zeta basis on every atom moved 21 smaller cases' barriers by 1.2 kJ/mol (1.4%) on average, and by at most 4. The forces leave out the grid's response. Adding it, on a finer grid, moved 34 structures' free energies by 0.3 kJ/mol on average (0.4% of a typical barrier), and by at most 3.", "separate_reactants": {"about": "The zero of every level is the cluster alone at 1 mol/L, and the etchant together with its waters at 1 mol/L, each in the continuum.", "cluster": {"centre": "Si2", "centre's_charge": 0.2, "centre's_neighbours": [{"atoms": "Si2–H7", "group": "H, which leaves", "length_ang": 1.489, "bond_order": 0.96, "charge": -0.11}, {"atoms": "Si2–Si1", "group": "SiH₃", "length_ang": 2.347, "bond_order": 1.01, "charge": 0.4, "angle_from_the_leaving_atom": 110}, {"atoms": "Si2–Si3", "group": "SiH₃", "length_ang": 2.348, "bond_order": 1.01, "charge": 0.4, "angle_from_the_leaving_atom": 110}, {"atoms": "Si2–H8", "group": "H", "length_ang": 1.489, "bond_order": 0.96, "charge": -0.11, "angle_from_the_leaving_atom": 108}], "highest_filled_eV": -9.796, "lowest_empty_eV": 1.121}, "etchant_with_its_waters": {"molecules": "HOCl + 3 H₂O", "highest_filled_eV": -10.397}}, "mechanism": "oxidation in one step", "lowest_path_found": [{"point": "the reactants' complex", "molecules": "Si₃H₈ + HOCl + 3 H₂O", "free_energy_at_25_C_kJ_per_mol": {"ωB97M-V": 29.4, "PBE0-D3(BJ)": 30.3, "r²SCAN-D4": 30.1, "LC-ωPBE-D3(BJ)": 28.8, "CCSD(T)": 32.5, "ωB97M-V in C-PCM": 33.1}, "energy_without_thermal_terms_by_ωB97M-V_kJ_per_mol": -19.5, "centre": "Si2", "centre's_charge": 0.2, "centre's_neighbours": [{"atoms": "Si2–H4", "group": "H, which leaves", "length_ang": 1.486, "bond_order": 0.96, "charge": -0.12}, {"atoms": "Si2–Si1", "group": "SiH₃", "length_ang": 2.351, "bond_order": 1.0, "charge": 0.4, "angle_from_the_leaving_atom": 111}, {"atoms": "Si2–Si3", "group": "SiH₃", "length_ang": 2.346, "bond_order": 1.01, "charge": 0.4, "angle_from_the_leaving_atom": 110}, {"atoms": "Si2–H13", "group": "H", "length_ang": 1.491, "bond_order": 0.96, "charge": -0.12, "angle_from_the_leaving_atom": 107}]}, {"point": "saddle 1", "what": "Between the two ends of its descents, Si2–O5 forms, H4–O5 forms, Si2–H4 breaks, O5–Cl6 breaks and H18 moves from O5 to O7.", "unstable_mode_per_cm": "457i", "that_mode_mostly_changes": ["H4–O5", "O5–Cl6"], "free_energy_at_25_C_kJ_per_mol": {"ωB97M-V": 140.8, "PBE0-D3(BJ)": 110.8, "r²SCAN-D4": 81.0, "LC-ωPBE-D3(BJ)": 161.8, "CCSD(T)": 136.2, "ωB97M-V in C-PCM": 152.7}, "energy_without_thermal_terms_by_ωB97M-V_kJ_per_mol": 95.7, "centre": "Si2", "centre's_charge": 0.51, "centre's_neighbours": [{"atoms": "Si2–H4", "group": "H, which leaves", "length_ang": 1.572, "bond_order": 0.62, "charge": -0.1}, {"atoms": "Si2–Si1", "group": "SiH₃", "length_ang": 2.419, "bond_order": 0.85, "charge": 0.29, "angle_from_the_leaving_atom": 84}, {"atoms": "Si2–Si3", "group": "SiH₃", "length_ang": 2.351, "bond_order": 0.96, "charge": 0.33, "angle_from_the_leaving_atom": 120}, {"atoms": "Si2–O5", "group": "O(Cl)", "length_ang": 1.801, "bond_order": 0.45, "charge": -0.66, "hydrogen_bonds_accepted": 1, "angle_from_the_leaving_atom": 63}, {"atoms": "Si2–H13", "group": "H", "length_ang": 1.493, "bond_order": 0.9, "charge": -0.16, "angle_from_the_leaving_atom": 126}], "other_changing_bonds": [{"atoms": "H4–O5", "length_ang": 1.784, "bond_order": 0.18}, {"atoms": "O5–Cl6", "length_ang": 1.982, "bond_order": 0.7}, {"atoms": "O5–H18", "length_ang": 1.527, "bond_order": 0.19}, {"atoms": "O7–H18", "length_ang": 1.034, "bond_order": 0.64}]}, {"point": "the products' complex", "molecules": "Si₃H₈O + Cl⁻ + H₃O⁺ + 2 H₂O", "free_energy_at_25_C_kJ_per_mol": {"ωB97M-V": -316.9, "PBE0-D3(BJ)": -323.1, "r²SCAN-D4": -323.1, "LC-ωPBE-D3(BJ)": -322.1, "CCSD(T)": -316.0, "ωB97M-V in C-PCM": -309.9}, "energy_without_thermal_terms_by_ωB97M-V_kJ_per_mol": -380.8, "centre": "Si2", "centre's_charge": 0.67, "centre's_neighbours": [{"atoms": "Si2–H4", "group": "H(O), which leaves", "length_ang": 2.308, "bond_order": 0, "charge": 0.36}, {"atoms": "Si2–Si1", "group": "SiH₃", "length_ang": 2.349, "bond_order": 0.98, "charge": 0.38}, {"atoms": "Si2–Si3", "group": "SiH₃", "length_ang": 2.354, "bond_order": 0.96, "charge": 0.35}, {"atoms": "Si2–O5", "group": "OH", "length_ang": 1.682, "bond_order": 0.72, "charge": -0.87, "hydrogen_bonds_accepted": 1}, {"atoms": "Si2–H13", "group": "H", "length_ang": 1.49, "bond_order": 0.92, "charge": -0.14}]}], "barrier": {"at_25_C_kJ_per_mol": {"ωB97M-V": 140.8, "PBE0-D3(BJ)": 110.8, "r²SCAN-D4": 81.0, "LC-ωPBE-D3(BJ)": 161.8, "CCSD(T)": 136.2, "ωB97M-V in C-PCM": 152.7}, "range_over_the_methods_kJ_per_mol": 80.8, "that_range_as_percent_of_ωB97M-V's_barrier": 57, "by_ωB97M-V_it_runs": "from the separate reactants to saddle 1", "its_parts_by_ωB97M-V_kJ_per_mol": {"energy_in_a_vacuum": 143.0, "the_continuum": -47.3, "zero_point_energy": -2.7, "thermal_enthalpy": 2.1, "minus_T_times_entropy": 45.8}, "the_same_rise_by_the_structures'_B3LYP-D4_kJ_per_mol": 112.3}, "rates": [{"celsius": 25, "barrier_by_ωB97M-V_kJ_per_mol": 140.8, "log10_of_the_rate_per_second_with_1_mol_per_L_of_etchant": {"ωB97M-V": -11.9, "PBE0-D3(BJ)": -6.6, "r²SCAN-D4": -1.4, "LC-ωPBE-D3(BJ)": -15.6, "CCSD(T)": -11.1, "ωB97M-V in C-PCM": -14.0}, "log10_of_the_dilute_rate_constant_from_the_separate_reactants_by_ωB97M-V_L_per_mol_s": -11.9}, {"celsius": 80, "barrier_by_ωB97M-V_kJ_per_mol": 149.9, "log10_of_the_rate_per_second_with_1_mol_per_L_of_etchant": {"ωB97M-V": -9.3, "PBE0-D3(BJ)": -4.9, "r²SCAN-D4": -0.5, "LC-ωPBE-D3(BJ)": -12.4, "CCSD(T)": -8.6, "ωB97M-V in C-PCM": -11.1}}], "rival_saddles": [{"between_the_same_states_as": "saddle 1", "point": "saddle 2", "what": "Between the two ends of its descents, Si2–O5 forms, H4–O5 forms, Si2–H4 breaks, O5–Cl6 breaks, H17 moves from O5 to O7 and H18 moves from O7 to O9.", "unstable_mode_per_cm": "714i", "that_mode_mostly_changes": ["H4–O5", "Si2–H4"], "free_energy_at_25_C_kJ_per_mol": {"ωB97M-V": 149.8, "PBE0-D3(BJ)": 114.1, "r²SCAN-D4": 85.7, "LC-ωPBE-D3(BJ)": 173.2, "CCSD(T)": 132.4, "ωB97M-V in C-PCM": 152.6}, "energy_without_thermal_terms_by_ωB97M-V_kJ_per_mol": 109.8, "centre": "Si2", "centre's_charge": 0.23, "centre's_neighbours": [{"atoms": "Si2–H4", "group": "H, which leaves", "length_ang": 1.614, "bond_order": 0.6, "charge": 0.03}, {"atoms": "Si2–Si1", "group": "SiH₃", "length_ang": 2.347, "bond_order": 1.0, "charge": 0.42, "angle_from_the_leaving_atom": 106}, {"atoms": "Si2–Si3", "group": "SiH₃", "length_ang": 2.35, "bond_order": 0.99, "charge": 0.43, "angle_from_the_leaving_atom": 103}, {"atoms": "Si2–O5", "group": "OH(Cl)", "length_ang": 2.901, "bond_order": 0.12, "charge": -0.53, "hydrogen_bonds_accepted": 0, "angle_from_the_leaving_atom": 9}, {"atoms": "Si2–H13", "group": "H", "length_ang": 1.486, "bond_order": 0.96, "charge": -0.1, "angle_from_the_leaving_atom": 106}], "other_changing_bonds": [{"atoms": "H4–O5", "length_ang": 1.33, "bond_order": 0.31}, {"atoms": "O5–Cl6", "length_ang": 2.029, "bond_order": 0.63}, {"atoms": "O5–H17", "length_ang": 1.021, "bond_order": 0.68}]}], "net_reaction": {"about": "That bond's reaction with the neutral reagent, between separate molecules in the continuum with no explicit water, each at 1 mol/L but for water, which is pure. The path's own products may differ from these, as by taking up water. Against eight measured equilibria, ωB97M-V's net reactions are 28 kJ/mol (109%) too favourable for the four in which HF replaces a borate's OH, and 6 (47%) off on average for the rest.", "smiles": "OCl + [SiH3][SiH2][SiH3] >> Cl + O[SiH]([SiH3])[SiH3]", "free_energy_at_25_C_kJ_per_mol": {"ωB97M-V": -314.0, "PBE0-D3(BJ)": -309.5, "r²SCAN-D4": -313.4, "LC-ωPBE-D3(BJ)": -318.6, "CCSD(T)": -319.0, "ωB97M-V in C-PCM": -314.2}, "energy_without_thermal_terms_by_ωB97M-V_kJ_per_mol": -320.6}, "starts_in_the_search": 14588, "series": ["Si–H, with H or SiH₃ on the centre, in which what changes is the number of SiH₃ groups on the centre", "MH–H with two M′H₃ groups, in which what changes is the elements M and M′", "SiH(SiH₃)₂–H with each etchant"], "structures_ang": {"the separate cluster": ["Si 0.111 -1.782 0.814", "Si -0.860 0.305 0.353", "Si 0.521 1.559 -1.073", "H 0.327 -2.533 -0.451", "H 1.427 -1.596 1.481", "H -0.759 -2.597 1.703", "H -2.189 0.105 -0.289", "H -1.071 1.049 1.626", "H -0.070 2.893 -1.359", "H 0.709 0.839 -2.360", "H 1.854 1.757 -0.445"], "the reactants' complex": ["Si 1.218 -0.674 -2.472", "Si -0.961 -0.379 -1.638", "Si -1.581 1.881 -1.746", "H -1.061 -0.874 -0.241", "O 1.220 0.675 0.496", "Cl 2.649 1.585 0.660", "O -0.915 1.142 2.285", "O -0.671 -1.519 2.968", "O 1.624 -1.635 1.538", "H 1.959 0.612 -2.502", "H 1.162 -1.195 -3.866", "H 1.985 -1.648 -1.651", "H -1.919 -1.173 -2.459", "H -1.620 2.325 -3.166", "H -0.602 2.731 -1.020", "H -2.927 2.106 -1.153", "H 1.439 -0.247 0.892", "H -0.213 1.125 1.600", "H -1.732 1.346 1.805", "H -0.840 -0.559 2.799", "H -0.561 -1.593 3.928", "H 1.545 -2.317 0.852", "H 0.801 -1.713 2.091"], "saddle 1": ["Si -3.083 -0.189 -1.291", "Si -0.686 -0.411 -1.521", "Si -0.123 1.728 -0.725", "H -0.865 -1.607 -0.516", "O 0.785 -1.384 -1.156", "Cl 2.498 -0.975 -2.064", "O 1.543 -1.262 1.288", "O 3.170 0.726 1.531", "O -0.640 -0.633 2.527", "H -3.468 0.000 0.140", "H -3.799 -1.417 -1.753", "H -3.681 0.956 -2.048", "H -0.619 -0.511 -3.009", "H 1.337 2.018 -0.664", "H -0.757 2.775 -1.574", "H -0.660 1.904 0.656", "H 2.198 -0.482 1.378", "H 1.261 -1.331 0.294", "H 0.696 -1.016 1.805", "H 2.979 1.388 0.845", "H 4.095 0.472 1.383", "H -0.803 0.317 2.409", "H -1.378 -1.065 2.065"], "the products' complex": ["Si -2.999 -0.539 -0.178", "Si -1.175 0.128 -1.499", "Si -0.434 2.285 -0.917", "H 0.917 -0.827 -1.706", "O 0.041 -1.008 -1.250", "Cl 2.723 -0.353 -2.449", "O 3.397 -0.987 0.507", "O -0.031 0.111 2.750", "O 0.991 -1.583 1.096", "H -3.413 -1.930 -0.504", "H -4.143 0.376 -0.434", "H -2.652 -0.473 1.266", "H -1.571 0.114 -2.935", "H 0.119 2.273 0.465", "H -1.581 3.232 -0.955", "H 0.619 2.779 -1.842", "H 0.543 -1.409 0.200", "H 3.717 -0.184 0.949", "H 3.281 -0.733 -0.447", "H -0.991 -0.033 2.797", "H 0.064 1.007 2.386", "H 1.984 -1.336 0.941", "H 0.593 -0.911 1.759"], "saddle 2": ["Si 1.021 -1.668 -1.169", "Si -1.247 -1.475 -0.598", "Si -2.760 -1.661 -2.386", "H -1.445 0.054 -0.119", "O -1.312 1.172 0.589", "Cl -1.248 3.014 1.438", "O 0.150 -0.039 2.403", "O 1.738 2.808 0.061", "O 2.634 0.813 1.729", "H 1.874 -1.572 0.041", "H 1.371 -0.578 -2.113", "H 1.248 -2.980 -1.829", "H -1.629 -2.323 0.561", "H -4.139 -1.372 -1.917", "H -2.704 -3.041 -2.936", "H -2.381 -0.693 -3.445", "H -0.764 0.729 1.329", "H 1.085 0.243 2.216", "H -0.030 0.248 3.312", "H 2.237 3.638 0.116", "H 0.861 3.022 0.433", "H 2.389 1.533 1.098", "H 3.051 0.129 1.182"]}, "run_times": ["search by a learned potential (OrbMol-v2) plus a model of solvation, 5 runs (11 to 23 atoms): 17 to 1,668 s each on 16 vCPUs (AMD EPYC).", "convergence of saddles, with the descents to their ends, by B3LYP-D4 in C-PCM water, in PySCF, 2 runs (23 atoms): 649 to 730 s each on 8 vCPUs (AMD EPYC, Intel Xeon).", "relaxation of the lowest candidates by B3LYP-D4 in C-PCM water, in PySCF, 2 runs (23 atoms): 211 to 584 s each on 8 vCPUs (Intel Xeon).", "search by a learned potential (OrbMol-v2) plus a model of solvation, 2 runs (23 atoms): 251 to 320 s each on 32 vCPUs (AMD EPYC).", "vibrations by B3LYP-D4 in C-PCM water, in PySCF, 4 runs (23 atoms): 467 to 729 s each on 16 vCPUs (AMD EPYC, Intel Xeon).", "def2-TZVPD single points in PySCF, in four functionals in SMD water, and in ωB97M-V also in C-PCM and a vacuum, 9 runs (2 to 23 atoms): 9 to 691 s each on 4 vCPUs (AMD EPYC).", "relaxation of the lowest candidates by B3LYP-D4 in C-PCM water, in PySCF, 5 runs (2 to 12 atoms): 16 to 125 s each on 4 vCPUs (AMD EPYC).", "vibrations by B3LYP-D4 in C-PCM water, in PySCF, 5 runs (2 to 12 atoms): 7 to 210 s each on 4 vCPUs (AMD EPYC).", "search by a learned potential (OrbMol-v2) plus a model of solvation, 2 runs (2 to 3 atoms): 9 to 51 s each on 4 vCPUs (AMD EPYC)."]}